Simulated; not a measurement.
{"formula": "Rb3U2NpTe6", "space_group": "C2/m", "property": "electric field gradients and quadrupole couplings", "method": {"name": "r²SCAN+rVV10", "program": "dft", "known_error": "In our tests on 74 crystals, none a known magnet or with a U, 83 quadrupole couplings lay typically 10% from the measured ones, but small ones can be far off, and in four salts with nearly degenerate d orbitals Fe's Mössbauer splittings were mostly 1.6 to 3 times too large."}, "notes": ["The gradients are for atoms at rest. Vzz is the tensor's principal value of largest size. A coupling is the size of eQVzz/h, for the isotope's tabulated quadrupole moment Q (Stone, IAEA, INDC(NDS)-0833, 2021). A site's number counts its element's sites in the structure's order.", "Spin–orbit coupling is left out, which can move the gradients at and beside U, Np and Te. In our tests it moved some heavy elements' by next to nothing, and Bi's in Bi₂Se₃ by over half.", "The gradients are those of the magnetic state, whose order, uneven filling of the orbitals or slight distortion can give a site a gradient or an asymmetry that the structure's symmetry forbids. Where it makes a site's atoms differ, the largest is given. An NQR line leaves out the hyperfine field of that order, which would split it.", "The remaining notes are on the crystal's structure and ground state.", "A partly filled 5f shell has several states in r²SCAN, and a calculation can end in one that is up to 0.1 eV per atom above the lowest, with another gap and another ranking of the magnetic orders.", "The ground state's moments on uranium and neptunium are the spins alone, without the orbital moments that spin–orbit coupling brings. The real moments on uranium and neptunium, and their order, may be quite different, or they may vanish.", "The ground state's band edges weren't searched for again with spin–orbit coupling, so its gap with that may be too wide. The ground state's two gaps alone don't show whether spin–orbit coupling has inverted the bands.", "With spin–orbit coupling a gap in r²SCAN+rVV10 is usually too narrow, unless the bands are inverted, so it needn't be nearer the real one than the gap without.", "r²SCAN+rVV10 can choose the wrong magnetic order, or give one to a crystal that really has none."], "caution": "Some of these results are doubtful; see the notes after them.", "structure": {"cell": {"a": 8.009, "b": 13.866, "c": 8.834, "beta": 107.56}, "sites": [["Rb", "2a", 0, 0, 0], ["Rb", "4g", 0, 0.3331, 0], ["U", "4h", 0, 0.1666, 0.5], ["Np", "2d", 0, 0.5, 0.5], ["Te", "4i", 0.2364, 0, 0.7071], ["Te", "8j", 0.2352, 0.3338, 0.707]], "relaxed_in": "r²SCAN+rVV10", "starting_structure": "a calculated one from the Alexandria database"}, "values": {"sites": {"Rb1": {"Vzz_1e21_V_per_m2": -2.86, "asymmetry": 0.03, "Vzz_axis": "at 47° to its shortest bond (to Te)", "isotope": "87Rb", "quadrupole_coupling_size_MHz": 9.22, "highest_NQR_line_MHz": 4.61}, "Rb2": {"Vzz_1e21_V_per_m2": -2.83, "asymmetry": 0.02, "Vzz_axis": "at 47° to its shortest bond (to Te)", "isotope": "87Rb", "quadrupole_coupling_size_MHz": 9.13, "highest_NQR_line_MHz": 4.57}, "U": {"Vzz_1e21_V_per_m2": null}, "Np": {"Vzz_1e21_V_per_m2": null}, "Te1": {"Vzz_1e21_V_per_m2": 1.09, "asymmetry": 0.0}, "Te2": {"Vzz_1e21_V_per_m2": 0.83, "asymmetry": 0.36}}}, "ground_state": {"method": "r²SCAN+rVV10", "program": "dft", "energy_above_hull_meV_per_atom": 0, "magnetic_order": "antiferromagnetic"}, "notes_on_the_results": {"notes": ["In 10²¹ V/m², Vzz comes out as +1.45 (asymmetry 0.44) at U and +3.74 (asymmetry 0.85) at Np. That isn't given as a value, since the f shell may be partly filled, and this calculation can't be relied on for which of its orbitals are filled.", "Where the asymmetry is near 1, Vzz's sign and axis say little.", "The remaining notes are on the crystal's structure and ground state.", "In r²SCAN+rVV10, a gap as narrow as this crystal's is often half the real one, or less."]}, "run_times": {"this_property": ["r²SCAN+rVV10 single point with electric field gradients (24 atoms, 64 k-points, spin-polarised): 53 min on 16 vCPUs (Intel Xeon)."]}}